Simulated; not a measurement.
{"formula": "Li3BN2", "space_group": "P2_1/c", "property": "point defect", "of": {"defect": "S on N's site", "site": ["N", "4e", 0.4938, 0.2032, 0.1338]}, "method": {"name": "r²SCAN supercell at one k-point, searched from several starting structures in PBEsol, relaxed in VASP, given its energies by single points in our DFT code, corrected for its size, and set against HSE06's band edges", "program": "VASP 6.6.1 for the supercells' structures, with our DFT code for their energies, our DFT code for the band edges and the permittivity, and pydefect 0.10.1 for the correction", "known_error": "Twenty donors' levels were 0.15 eV from measured ones on average, but the seven deeper than 0.1 eV were 0.4 off and the worst 1.4; formation energies were 0.5 eV off for Schottky and Frenkel pairs, nearly all in halides, and a like calculation of neutral oxygen vacancies was 0.8 eV off. All those tests but the oxygen vacancies' had VASP's energies for the supercells, and not our DFT code's. The cells weren't relaxed again in our DFT code, which would usually change the energies only slightly. A capture's relaxation and emission peak are more sensitive to that."}, "notes": ["Charges from +1 to −1 were calculated, in a supercell of 96 atoms whose images lie 9.7 Å apart. There, at one mean-value k-point, away from Γ, VASP relaxed twelve defect structures with PBEsol, and then, with r²SCAN, the best at each charge that the defect held. A relaxation stops, often at its first step in the second functional, once it is predicted to gain under 4 meV more in the first or 8 meV in the second, and that gain is counted. One that runs out of steps may have up to 50 meV left. The size correction (after Kumagai and Oba) uses a static permittivity of 7.7 to 11.2 by axis. Of two sites it is on the one that is lowest at a charge of +1, by 0.17 eV in PBEsol. Its other charges were started only there, and on another site its levels may differ.", "The remaining notes are on the crystal's structure and ground state.", "The gap in r²SCAN is typically 20 to 30% too narrow, by our tests."], "caution": "Some of these results are doubtful; see the notes after them.", "values": {"host_band_gap_eV": 4.7, "stable_charges": [1, 0, -1], "transition_levels": [{"charges": "+1/0", "above_valence_band_eV": 3.18, "below_conduction_band_eV": 1.53}, {"charges": "0/-1", "above_valence_band_eV": 3.48, "below_conduction_band_eV": 1.22}], "formation_energy_with_fermi_level_at_valence_band_top_eV": {"+1": 0.51, "0": 3.69, "-1": 7.17}, "formation_energy_with_fermi_level_in_mid_gap_eV": 2.86, "growth_for_these_energies": {"favours_the_defect": "most", "chemical_potentials_from_elements_at_0_K_eV": {"S": -4.17, "N": -2.45}, "in_equilibrium_with": ["solid BN from the Materials Project", "solid LiB₃ from the Materials Project", "solid Li₂S from the Materials Project"]}, "unpaired_electrons": {"+1": 0, "0": 1, "-1": 0}, "capture_of_a_carrier": {"charge_before": 0, "captures": "hole", "zero_phonon_line_eV": 3.18, "relaxation_energy_eV": 1.62, "mean_phonon_energy_meV": 73, "huang_rhys_factor": 22.3, "classical_barrier_to_nonradiative_capture_eV": 0.37, "emission_peak_if_radiative_eV": 1.55, "emission_width_at_300_K_eV": 0.86}}, "structure": {"cell": {"a": 5.105, "b": 7.039, "c": 6.722, "beta": 112.85}, "sites": [["Li", "4e", 0.2428, 0.2078, 0.3136], ["Li", "4e", 0.2487, 0.5126, 0.1247], ["Li", "4e", 0.2503, 0.5167, 0.5012], ["B", "4e", 0.2851, 0.6803, 0.8239], ["N", "4e", 0.0652, 0.5618, 0.7813], ["N", "4e", 0.4938, 0.2032, 0.1338]], "relaxed_in": "r²SCAN", "starting_structure": "a calculated one from the Materials Project"}, "ground_state": {"method": "r²SCAN", "program": "our DFT code", "energy_above_hull_meV_per_atom": 0, "magnetic_order": "none"}, "notes_on_the_results": {"notes": ["Aligned by the mean electrostatic potential, HSE06's valence-band top lies 0.57 eV below r²SCAN's, and its conduction-band bottom 0.12 eV above r²SCAN's, whose gap is 4.01 eV with the supercell's settings. Unless it is said below, a deep level stays put while those edges move, so its depth changes by that edge's shift.", "The formation energies and levels are from single points in our DFT code with r²SCAN, at the same k-point, on the structures that VASP relaxed: the perfect cell's and the defect's at charges of +1, 0 and −1. The elements' energies are our DFT code's too, as the chemical potentials are. The structures, the spins, the orbitals that decide which states count and the relaxation that follows a capture are VASP's. So are r²SCAN's own gap and band edges above, and the energy by which the perfect crystal traps a carrier, which therefore compares only roughly with the energies here.", "At a charge of +1, it has 1 B at 1.71 Å and 4 Li at 2.35 to 2.45 Å, where N had 1 B at 1.33 Å and 4 Li at 1.97 to 2.13 Å. At a charge of 0, with one unpaired electron and 59% of the atoms' spin on one B and one N, it has 1 B at 1.83 Å and 6 Li at 2.30 to 2.58 Å, where N had 1 B at 1.33 Å and 6 Li at 1.97 to 2.50 Å. At a charge of −1, it has 1 B at 2.00 Å and 7 Li at 2.28 to 2.64 Å, where N had 1 B at 1.33 Å and 6 Li at 1.97 to 2.50 Å, and one B atom has moved 1.0 Å off its site.", "At a charge of 0 the defect can capture a hole from the valence-band top, which frees 3.18 eV. The atoms then move, by 2.2 amu^½ Å in mass-weighted distance, and give 1.62 eV to phonons, so the emission peaks at 1.55 eV. Of that relaxation, 0.32 eV is the correction for the cell's size, mostly for the ions' polarisation beyond it. The motion and its forces are only those within the cell. By the forces that set off that motion, the phonons' mean energy is 73 meV, and so the Huang–Rhys factor is 22. That makes the band 0.81 eV wide at half its height in the cold, and 0.86 eV at 300 K. The two states' parabolas cross 0.37 eV up, which is the classical barrier to capture without light. Any error in HSE06's gap passes into these energies. Stiff modes rule the phonons' mean energy, so the Huang–Rhys factor is a lower bound. The hole is taken from its band's edge, though by this method it first traps itself in this crystal, by perhaps 0.26 eV, which would lower the zero-phonon line by as much. In our tests in GaN, this method's emission peaks were 0.15 to 0.9 eV too low.", "N₂ is taken as no richer than at 1000 K and 1 bar, and all else is at 0 K. The supercell's shape and volume were held, and the strain around this S reaches its images, so the formation energies may be too high or too low.", "Only the nearest neighbours are listed, so longer bonds may be left out. HSE06 often makes so wide a gap too narrow, by a few tenths of an eV or, in the widest, by over 2 eV, so levels may lie further from one edge or both than is given, and one just inside the true gap may be missed. The edges' error also passes into the formation energies of charged states, and of those with a shallow or localised carrier."]}, "run_times": {"this_property": ["Our DFT code, r²SCAN single point (24 atoms, 48 k-points): 10 s on 4 vCPUs (Intel Xeon).", "Our DFT code, HSE06 single point with band energies (24 atoms, 24 k-points, bands at 3 k-points): 40 s on 16 vCPUs (AMD EPYC).", "Our DFT code, r²SCAN single point with band energies (24 atoms, 90 k-points, bands at 4 k-points): 18 s on 4 vCPUs (AMD EPYC).", "Our DFT code, r²SCAN DFPT Γ-point phonons, permittivity and Born charges with their ground state (24 atoms, 48 k-points, further k-points of its own for the field's response): 36 s on 16 vCPUs (AMD EPYC).", "pydefect, finite-size charge corrections, 14 runs: 2 s each on 4 vCPUs, summing to 28 s.", "Our DFT code, r²SCAN single point, 4 runs (96 atoms, 1 k-point): from 19 s to 45 s (spin-polarised) on 4 vCPUs (Intel Xeon), summing to 1.9 min.", "Its runs, timed or not, include those on the perfect crystal, and any on an element, but not those behind its hull of competing phases."]}}